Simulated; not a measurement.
{"formula": "FrGaH3", "space_group": "C2/m", "property": "refractive index and optical absorption", "method": {"name": "r²SCAN by independent particles, moved to HSE06's gap, without excitons, local fields, phonons or spin–orbit coupling", "program": "dft", "known_error": "In our tests on 54 crystals with direct gaps over 1.2 eV, it missed the refractive index measured below the gap by 3% on average, while Abbe numbers were about a quarter too high, and absorption near the edge was often only half the measured."}, "notes": ["The onsets share the error of HSE06's gap. In our tests on 150 semiconductors to which it gave 1 to 4 eV, HSE06 missed the measured gap by 0.3 eV on average, and was up to about 1 eV too narrow in ionic ones.", "Coordinates of k are in the reciprocal axes of the conventional cell.", "The remaining notes are on the crystal's structure and ground state.", "Nearly all the compounds of Fr from which the hull is built are copies of like elements' compounds, so a missing competing phase is likelier than usual.", "The gap in r²SCAN is typically 20 to 30% too narrow, by our tests."], "values": {"refractive_index_at_long_wavelengths": 1.84, "electronic_permittivity": 3.4, "refractive_index_at_589_nm": 1.9, "refractive_index_at_589_nm_by_polarisation": {"at 29° from c": 1.84, "along b": 1.89, "at 21° from a": 1.98}, "birefringence_at_long_wavelengths": 0.103, "birefringence_at_589_nm": 0.132, "abbe_number": 19, "onset_of_direct_absorption_at_1_per_μm_eV": 3.86, "onset_above_band_gap_eV": 0.11, "onset_of_direct_absorption_at_10_per_μm_eV": 4.51, "direct_absorption_at_589_nm_per_μm": 0, "efficiency_of_an_ideal_solar_cell_0.5_μm_thick_by_direct_absorption_percent": 0.1}, "structure": {"cell": {"a": 12.854, "b": 6.144, "c": 5.316, "beta": 98.49}, "sites": [["Fr", "4i", 0.1472, 0, 0.2905], ["Ga", "4i", 0.4175, 0, 0.0884], ["H", "4i", 0.3148, 0, 0.8701], ["H", "8j", 0.1016, 0.2895, 0.7449]], "relaxed_in": "r²SCAN", "starting_structure": "a guess, made by putting other elements into another crystal's structure, with its cell estimated from like compounds, by learned potentials and a fit to DFT's volumes"}, "ground_state": {"method": "r²SCAN", "program": "dft", "energy_above_hull_meV_per_atom": 0, "magnetic_order": "none"}, "notes_on_the_results": {"notes": ["Every transition is moved up by 0.38 eV, which makes the least direct gap 3.84 eV, as in HSE06. The band gap in HSE06 is 3.76 eV, and without phonons nothing is absorbed between the two.", "The transition across r²SCAN's least direct gap, at a point near k = (0.68, 0, −0.17), is allowed: its Kane energy 2|p|²/m is 1.63 eV, as a mean over polarisations.", "Some polarisation reaches 1 per μm at 3.84 eV, and at 4.43 eV all of them do, a spread of 0.59 eV. The first polarisation lies at 25° from a and the last at 30° from c, 87° apart.", "Up to 11 eV, the mean ε₂, smoothed by 0.1 eV, has peaks of 2.8 at 5.2 eV and 5.3 at 7.0 eV.", "The remaining notes are on the crystal's structure and ground state.", "The crystal's relaxation began in space group P-1 with 10 atoms in the primitive cell, and ended within 0.03 Å of the higher symmetry of space group C2/m."]}, "run_times": {"this_property": ["HSE06 single point with band energies (10 atoms, 36 k-points, bands at 8 k-points): 9 s on 16 vCPUs (AMD EPYC).", "r²SCAN single point with independent-particle optics, 2 runs (10 atoms, 96 k-points): 29 s (1 k-point for the optics, 19 empty bands) and 11 min (40 empty bands, k·p interpolation between the k-points) on 4 vCPUs (Intel Xeon).", "Together these used 50 vCPU-minutes."]}}